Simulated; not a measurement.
{"formula": "KPb2MnBr8", "space_group": "P2/m", "property": "band gap", "method": {"name": "HSE06, without phonons or spin–orbit coupling", "program": "dft", "known_error": "In our tests HSE06 left no gap in two magnets that are measured to have one of about 1 eV or more."}, "notes": ["The calculation keeps the crystal's symmetry, so it could miss a gap that needs orbitals or charges to order, or atoms to pair.", "The remaining notes are on the crystal's structure and ground state.", "r²SCAN+U+rVV10 can choose the wrong magnetic order, or give one to a crystal that really has none."], "caution": "The crystal's structure or ground state is in some doubt; see the notes after the results.", "structure": {"cell": {"a": 6.559, "b": 8.894, "c": 6.883, "beta": 92.07}, "sites": [["K", "1a", 0, 0, 0], ["Pb", "2l", 0.5, 0.2603, 0.5], ["Mn", "1b", 0, 0.5, 0], ["Br", "2m", 0.262, 0, 0.6303], ["Br", "2n", 0.2303, 0.5, 0.6741], ["Br", "4o", 0.238, 0.2925, 0.1426]], "relaxed_in": "r²SCAN+U+rVV10 (U = 1.7 eV on Mn)", "starting_structure": "a calculated one from the Alexandria database"}, "values": {"band_gap_eV": 0.0, "sizes_of_the_largest_moments_within_atomic_spheres_μB": {"Mn": 4.33}}, "ground_state": {"method": "r²SCAN+U+rVV10", "program": "dft", "energy_above_hull_meV_per_atom": 98, "band_gap_eV": 0.0, "band_gap_with_spin_orbit_eV": 0.0, "magnetic_order": "antiferromagnetic", "kind_of_order_is_decided_in_this_method": false}, "notes_on_the_results": {"notes": ["The remaining notes are on the crystal's structure and ground state.", "The magnetic order is undecided, since the lowest states are too close to rank with confidence.", "The ground state's Fermi level lies about 0.5 eV below a gap of about 2.9 eV, with 2 holes between them for every 24 atoms.", "The crystal comes out as a metal with its U, which suits insulators: a U favours moments, and an order of charges or orbitals that would open a gap can be missed."]}, "run_times": {"this_property": ["HSE06 single point with band energies, 2 runs (24 atoms, 12 k-points, bands at 13 k-points, spin-polarised): 90 s to 2.0 min each on 32 vCPUs (Intel Xeon).", "PBEsol+U single point, 2 runs (24 atoms, 6 k-points, spin-polarised): 15 to 16 s each on 4 vCPUs (Intel Xeon).", "PBEsol+U search for the lowest filling of the orbitals (24 atoms, 6 k-points, spin-polarised, light settings): 69 s on 4 vCPUs (Intel Xeon).", "Together these used 2.0 vCPU-hours."]}}